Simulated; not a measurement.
{"formula": "LaMg2NbN4", "space_group": "Pmn2_1", "property": "Seebeck coefficient against doping and temperature", "of": {"carriers": "holes"}, "method": {"name": "Boltzmann equation at a constant relaxation time, on r²SCAN's bands with spin–orbit coupling", "program": "The DFT code and BoltzTraP2 26.3.1", "known_error": "In our only tests with gaps over 1 eV in r²SCAN, on three oxides and TiCoSb, whose gaps reach 2.2 eV, it fell short of all 14 measured coefficients, typically by a third."}, "notes": ["BoltzTraP2 interpolated the bands from 204 k-points that symmetry leaves distinct, and misses further points near the edges by about 1 meV.", "Each mass is that of one parabolic band with as many holes and the same conductivity or Seebeck coefficient.", "The values without an axis are for grains of all orientations side by side.", "While one sign of carrier conducts, the coefficient depends on how the relaxation time changes with energy, and not on its length. The second set of values has scattering in proportion to the density of states, which in doped crystals missed measurements by more, nearly always falling short, and sometimes had the wrong sign.", "Doping only moves the Fermi level in the static crystal's bands, which is crude at 10²¹ per cm³. Phonon drag and polarons are left out, and whether the crystal can be so doped or so heated isn't calculated.", "The remaining notes are on the crystal's structure and ground state.", "The gap in r²SCAN is typically 20 to 30% too narrow, by our tests."], "caution": "Some of these results are doubtful; see the notes after them.", "structure": {"cell": {"a": 7.4, "b": 5.938, "c": 5.465}, "sites": [["La", "2a", 0, 0.1776, 0], ["Mg", "4b", 0.2493, 0.3316, 0.4846], ["Nb", "2a", 0, 0.8056, 0.4797], ["N", "2a", 0, 0.1352, 0.5322], ["N", "2a", 0, 0.786, 0.1245], ["N", "4b", 0.2162, 0.6608, 0.6055]], "relaxed_in": "r²SCAN", "starting_structure": "a calculated one from the Alexandria database"}, "values": {"net_doping_per_cm3": [1e+18, 1e+19, 1e+20, 1e+21], "seebeck_coefficient_microvolt_per_K": {"300 K": [644, 446, 253, 95], "600 K": [742, 544, 347, 166], "900 K": [797, 599, 401, 211]}, "seebeck_coefficient_with_scattering_by_density_of_states_microvolt_per_K": {"300 K": [583, 386, 196, 43], "600 K": [673, 475, 278, 96], "900 K": [728, 530, 333, 143]}, "seebeck_coefficient_by_axis_microvolt_per_K": {"a": {"300 K": [640, 442, 249, 87], "600 K": [730, 531, 334, 150], "900 K": [780, 582, 384, 192]}, "b": {"300 K": [659, 461, 268, 107], "600 K": [758, 559, 363, 178], "900 K": [809, 610, 413, 220]}, "c": {"300 K": [648, 450, 262, 144], "600 K": [819, 621, 426, 252], "900 K": [878, 680, 482, 288]}}, "conductivity_over_relaxation_time_1e18_per_ohm_m_s": {"300 K": [0.014, 0.14, 1.4, 12], "600 K": [0.011, 0.11, 1.1, 10], "900 K": [0.0088, 0.088, 0.87, 7.9]}, "conductivity_over_relaxation_time_by_axis_1e18_per_ohm_m_s": {"a": {"300 K": [0.033, 0.33, 3.2, 27], "600 K": [0.025, 0.25, 2.4, 21], "900 K": [0.018, 0.18, 1.8, 16]}, "b": {"300 K": [0.0073, 0.073, 0.73, 7.3], "600 K": [0.0067, 0.067, 0.66, 6.2], "900 K": [0.0055, 0.055, 0.55, 5.1]}, "c": {"300 K": [0.0024, 0.024, 0.23, 2.2], "600 K": [0.0027, 0.027, 0.27, 2.9], "900 K": [0.003, 0.03, 0.3, 3.2]}}, "fermi_level_below_the_valence_band_top_eV": {"300 K": [-0.13, -0.07, 0.0, 0.1], "600 K": [-0.32, -0.2, -0.08, 0.06], "900 K": [-0.54, -0.37, -0.18, 0.01]}, "conductivity_mass_in_electron_masses": {"300 K": [2.0, 2.0, 2.0, 2.3], "600 K": [2.5, 2.5, 2.5, 2.8], "900 K": [3.2, 3.2, 3.2, 3.5]}, "seebeck_mass_in_electron_masses": {"300 K": [3.2, 3.2, 3.2, 3.4], "600 K": [3.4, 3.4, 3.4, 3.5], "900 K": [3.5, 3.5, 3.5, 3.5]}, "highest_power_factor_over_relaxation_time_1e10_W_per_m_K2_s": {"300 K": 12, "600 K": 27, "900 K": 35}, "doping_at_that_power_factor_per_cm3": {"300 K": 5e+20, "600 K": 1e+21, "900 K": 1e+21}, "seebeck_coefficient_at_that_power_factor_microvolt_per_K": {"300 K": 139, "600 K": 166, "900 K": 211}, "gap_of_these_bands_eV": 2.83}, "ground_state": {"method": "r²SCAN", "program": "dft", "energy_above_hull_meV_per_atom": 10, "magnetic_order": "none"}, "notes_on_the_results": {"notes": ["The bands have a gap of 2.83 eV, against a gap of 2.84 eV without spin–orbit coupling. r²SCAN puts empty f bands too low and filled ones too high, so these results would be unreliable if the narrow f bands of La lay near a band edge, which this calculation doesn't tell.", "Within 0.3 eV of their top, the valence bands have maxima at the zone-boundary point k = (0, 0.5, 0) (one valley), at the zone-boundary point k = (0, 0.5, 0.5) (one valley, 0.11 eV lower), at the zone-boundary point k = (0, 0.5, 0) (one valley, 0.15 eV lower) and at the zone-boundary point k = (0, 0.5, 0) (one valley, 0.24 eV lower). Here k is in the reciprocal axes of the conventional cell. Valleys with a barrier of under 15 meV between them count as one.", "The highest power factor is sought among the dopings of 10¹⁷ to 10²¹ per cm³ that give the coefficient the carriers' own sign, and leave the Fermi level within 0.5 eV of the gap. At 600 and 900 K it is still rising at one of those limits."]}, "run_times": {"this_property": ["r²SCAN+SOC single point with band energies, 3 runs (16 atoms, 36 k-points): from 20 s (bands at 39 k-points) to 1.9 min (bands at 118 k-points) on 16 vCPUs (Intel Xeon), summing to 3.0 min.", "BoltzTraP2, band interpolation and Boltzmann transport (16 atoms, 30 bands, 204 irreducible k-points): 8 s on 4 vCPUs (Intel Xeon).", "BoltzTraP2, band interpolation and search for valleys (16 atoms, 30 bands, 204 irreducible k-points): 3 s on 4 vCPUs (Intel Xeon).", "Together these used 48 vCPU-minutes."]}}